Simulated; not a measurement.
{"formula": "Sr2LaGaO5", "space_group": "Fmmm", "property": "dielectric response", "method": {"name": "r²SCAN perturbation theory, at 0 K", "program": "dft", "known_error": "In our tests against measurements, in r²SCAN, electronic permittivities of main-group and closed-shell compounds were typically 4% too high (65 crystals), and static ones over 40 were from 6 to 130% too high, the largest worst (8, mostly measured at room temperature)."}, "notes": ["The indices and the reflectance, at normal incidence, hold well below the gap and above the vibrations, and the polarisability is by Clausius and Mossotti's relation. A single permittivity is a mean over directions, and the single index and the reflectance follow from the mean electronic permittivity. The principal indices are listed lowest first, and the birefringence is their spread.", "Tensors have x along a and y in the plane of a and b, and a Born tensor is that of the atom at its site's listed position, with a row for each direction of the field. An element's sites are numbered in the structure's order.", "The listed frequencies are harmonic, at Γ and transverse, with each degenerate set given once. Stability away from Γ wasn't calculated.", "The remaining notes are on the crystal's structure and ground state.", "The gap in r²SCAN is typically 20 to 30% too narrow, by our tests."], "structure": {"cell": {"a": 9.583, "b": 9.702, "c": 11.353}, "sites": [["Sr", "8f", 0.25, 0.25, 0.25], ["Sr", "8g", 0.1734, 0, 0], ["La", "8h", 0, 0.3208, 0], ["Ga", "8i", 0, 0, 0.2486], ["O", "8e", 0.25, 0.25, 0], ["O", "16m", 0, 0.1474, 0.1463], ["O", "16n", 0.1429, 0, 0.356]], "relaxed_in": "r²SCAN", "starting_structure": "a calculated one from the Materials Project"}, "values": {"static_permittivity": 41.9, "electronic_permittivity": 3.91, "ionic_permittivity": 38.0, "refractive_index": 1.98, "principal_refractive_indices": [1.967, 1.981, 1.983], "birefringence": 0.017, "reflectance_below_the_gap": 0.108, "electronic_polarisability_Å3_per_formula_unit": 15.5, "static_permittivity_tensor": [[36.0, 0, 0], [0, 36.5, 0], [0, 0, 53.1]], "electronic_permittivity_tensor": [[3.93, 0, 0], [0, 3.93, 0], [0, 0, 3.87]], "born_charges_e": [{"site": "Sr1", "mean": 2.51, "tensor": [[2.47, 0, 0], [0, 2.41, 0], [0, 0, 2.65]]}, {"site": "Sr2", "mean": 2.44, "tensor": [[2.58, 0, 0], [0, 2.49, 0], [0, 0, 2.25]]}, {"site": "La", "mean": 4.18, "tensor": [[4.4, 0, 0], [0, 4.3, 0], [0, 0, 3.83]]}, {"site": "Ga", "mean": 2.66, "tensor": [[2.23, 0, 0], [0, 2.56, 0], [0, 0, 3.2]]}, {"site": "O1", "mean": -2.56, "tensor": [[-3.52, 0.55, 0], [0.16, -2.29, 0], [0, 0, -1.88]]}, {"site": "O2", "mean": -2.34, "tensor": [[-1.82, 0, 0], [0, -2.61, 0.73], [0, 0.73, -2.58]]}, {"site": "O3", "mean": -2.27, "tensor": [[-2.26, 0, -0.2], [0, -2.12, 0], [-0.22, 0, -2.44]]}], "infrared_active_frequencies_cm-1": [56, 73, 102, 114, 128, 130, 142, 156, 181, 192, 194, 238, 243, 261, 269, 303, 322, 339, 394, 401, 650, 654, 656, 715], "permittivity_that_each_adds": [13.3, 5.55, 2.91, 4.91, 0.09, 0.22, 3.9, 0.17, 0.26, 1.19, 1.53, 1.0, 1.46, 0.05, 0.46, 0.01, 0.09, 0.33, 0.01, 0.0, 0.18, 0.25, 0.11, 0.0], "other_optical_frequencies_cm-1": [36, 67, 76, 79, 102, 104, 109, 137, 145, 152, 159, 174, 174, 194, 194, 221, 255, 258, 340, 344, 360, 372, 373, 595, 628, 672, 718], "highest_polar_longitudinal_frequency_cm-1": 740}, "ground_state": {"method": "r²SCAN", "program": "dft", "energy_above_hull_meV_per_atom": 4, "magnetic_order": "none"}, "notes_on_the_results": {"notes": ["Of the 38.0 that the ions add to the mean permittivity, 13.3 comes from the vibration at 56 cm⁻¹ (kinetic energy 70% Sr and 24% O), 5.55 from that at 73 cm⁻¹ (72% Sr and 21% O) and 4.91 from that at 114 cm⁻¹ (60% La, 20% O and 17% Ga). The polar vibrations' mean frequency, weighted by what each adds and taken over inverse squares, is 78 cm⁻¹.", "The lowest optical vibration's kinetic energy is 81% Sr and 15% O, and the highest one's 99% O.", "The structure's symmetry forbids piezoelectricity."]}, "run_times": {"this_property": ["r²SCAN DFPT Γ-point phonons, permittivity and Born charges with their ground state (18 atoms, 32 k-points, further k-points of its own for the field's response): 35 s on 16 vCPUs (AMD EPYC)."]}}